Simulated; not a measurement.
{"material": "amorphous Si₁O₀.₈N₀.₈ on InAs", "family": "amorphous insulators on silicon, germanium and other cubic channels", "design": {"channel": "InAs", "host": "Si", "guest": null, "share": 0.4, "nitrogen": 0.5}, "what": "band alignment of amorphous Si₁O₀.₈N₀.₈ and InAs(001), as the mean of 10 stacks", "method": "A stack is periodic, with two abrupt interfaces on InAs(001), and has no native oxide, interlayer, hydrogen or fixed charge. Both of the channel's faces end in In. The insulator has just enough extra anions to take the electrons of the faces' cut bonds. The insulator was melted and quenched between the faces by the learned potential PET-MAD, with every mass set to 25 u, under restraints that keep the channel whole, its back bonds free of anions, the anions apart and the film unpolarised. Then r²SCAN relaxed it for up to about eight steps at one k-point, with the channel's inner planes held, and lined up the two sides by the potentials at their atoms. The insulator's edges are medians over 5 cells of the glass alone, which PET-MAD quenched and r²SCAN relaxed. They are from PBE0 with 1/ε∞ of exact exchange, in one snapshot of PET-MAD's zero-point and 300 K vibrations. The channel's edges are HSE06's at r²SCAN's lattice, with the valence edge raised as spin–orbit coupling raises r²SCAN's. The code is our DFT code, but for the channel's lattice and spin–orbit shift and the glass's ε∞, which are VASP's. The optical permittivity is from r²SCAN in VASP.", "check_against_measurements": {"summary": "This method failed its check, against internal photoemission from one group on 12 channels and photoemission from seven groups on silicon. Between channels, a change in the insulator's conduction edge over the channel's valence edge was 0.68 eV off (root mean square), where 0.5 was allowed and predicting no change gives 0.70. A change of insulator was 0.69 eV off for electrons, against 0.64, and 0.87 for holes, against 0.92. Without silica, both were about twice as far off as predicting no change. Against internal photoemission, the conduction edges of insulators other than silica lay 0.5 eV too low on silicon, on average, and 0.5 eV too high on germanium. Barriers for holes were 0.7 eV too high on average, and Al₂O₃'s and HfO₂'s on silicon 0.9 to 2.3 eV too high. Nine of the alloy channels weren't compared, SiGe among them. The channel's gap, which the barrier for electrons subtracts, is unchecked, as are the density, the permittivity and the bonds.", "properties": {}}, "caveats": ["The potential feels no long-range field, and it sets where the ions near the interface end up, and so the interface's dipole. Melting eight pairs again in r²SCAN moved their mean barriers by up to 0.7 eV, and the standard errors leave that out.", "A stack has a gap if r²SCAN gives it over 0.3 eV at its one k-point. The others are averaged in, and the mean is unsound if they are the majority.", "By our own rule, a cell is partly crystallised if its cations' strongest Bragg peak is over half a perfect crystal's. Glassy ones have 0.15 to 0.4 of it, and some lie between.", "The hybrid's gaps of these glasses can miss those of real films by about 2 eV either way. Silica's is 9.9 eV against a measured 8.9 (Afanas'ev and Stesmans, 2000)."], "percent_of_stacks_with_a_gap": 50.0, "channel_gap_ev": 0.236, "values": {"electron_barrier_ev": 4.072, "hole_barrier_ev": 2.12, "insulator_gap_ev": 6.428, "density_g_cm3": 2.489, "optical_permittivity": 2.884}, "standard_errors_of_sampling": {"electron_barrier_ev": 0.153, "hole_barrier_ev": 0.178, "insulator_gap_ev": 0.047, "density_g_cm3": 0.036, "optical_permittivity": 0.039}, "standard_deviation_between_stacks_ev": 0.396, "with_the_glass_edges_from": {"r2scan": {"electron_barrier_ev": 3.223, "hole_barrier_ev": 0.463}, "hse06": {"electron_barrier_ev": 3.486, "hole_barrier_ev": 1.146}, "dielectric_dependent_pbe0_at_rest": {"electron_barrier_ev": 4.146, "hole_barrier_ev": 2.038}}, "partly_crystallised_but_counted_with_the_rest": {"stacks": "0 of 10", "cells_of_the_glass": "0 of 5"}, "definitions": "The barrier for holes is the channel's valence edge less the insulator's, and that for electrons is the insulator's conduction edge less the channel's. By our own rule, the glass's valence edge passes over one filled level for every 20 anions, which in oxides usually puts it 0.2 to 0.7 eV under the highest, and with nitrogen can put it further. Its conduction edge passes over up to as many empty levels that are spread over fewer than ten atoms.", "run_times": ["r²SCAN and HSE06 on the channel's crystal in our DFT code (8 atoms): 52 s on 16 vCPUs (AMD EPYC).", "melt, quench and vibrations of the glass with PET-MAD, 6 runs (125 atoms): 1,807 to 3,124 s each on 4 vCPUs (AMD EPYC).", "r²SCAN relaxation of the glass in our DFT code, 5 runs (125 atoms): 89 to 434 s each on 16 vCPUs (AMD EPYC).", "levels of the glass in our DFT code, once with HSE06 and twice with dielectric-dependent PBE0, 5 runs (125 atoms): 281 to 481 s each on 16 vCPUs (AMD EPYC, Intel Xeon).", "r²SCAN relaxation of the glass in our DFT code, with no result: 279 s on 16 vCPUs (AMD EPYC).", "melt and quench of the insulator on the channel with PET-MAD, 10 runs (285 atoms): 1,287 to 1,804 s each on 16 vCPUs (AMD EPYC).", "r²SCAN relaxation of the stack in our DFT code, 10 runs (285 atoms): 273 to 1,124 s each on 16 vCPUs (AMD EPYC, Intel Xeon)."]}